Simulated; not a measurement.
{"formula": "CoTiO3", "space_group": "R-3", "property": "the phonon spectrum, its stability, and the vibrational entropy and zero-point energy", "method": {"name": "harmonic phonons, starting from the crystal as relaxed in r²SCAN+U (U = 2.3 eV on Co and 1.4 eV on Ti)", "program": "dft", "settings": {"functional": "PBEsol"}, "run_in": "PBEsol", "as_run": ["The crystal was first relaxed again in that method, from 10.35 to 9.90 Å³ per atom. There it has lost its gap, so these are the phonons of another electronic state. Its largest moment there is 2.39 μB, where r²SCAN+U gave 2.59."], "by_quantity": ["standard entropy: PBEsol, harmonic, at 298 K, on the crystal relaxed again in that", "heat capacity: PBEsol, harmonic, at constant volume, at 298 K, on the crystal relaxed again in that", "highest phonon at Γ without LO–TO splitting: PBEsol, harmonic, on the crystal relaxed again in that"], "in_general": "Force constants come from frozen waves, after relaxing the crystal again if the functional is another, and the LO–TO splitting from Born charges. Anharmonicity is left out, so a structure that heat keeps stable can have imaginary modes. Soft modes depend strongly on the cell, and therefore on the functional. Nine in ten simple crystals' entropies lie within 6% of measured ones (76 tests; CRC Handbook; Robie and Hemingway, 1995). The DFT code gives the forces and Born charges. Our own scripts find the force constants and frequencies at the calculated wavevectors. phonopy interpolates between them, and the scripts sum over its modes."}, "notes": ["Dispersion: every mode's frequency in cm⁻¹ along three lines from Γ, in the reciprocal axes of the conventional cell, up to the wave that doubles the primitive cell. A point with * is interpolated. On a superlattice under 10 Å across, a low mode with * can be off by half or more, as one was in HfVGe."], "values": {"has_no_imaginary_phonon_by_PBEsol": true, "lowest_optical_phonon_at_Γ_(negative_if_imaginary)_by_PBEsol_in_cm⁻¹": 133, "highest_phonon_at_Γ_without_the_LO_shift_by_PBEsol_in_cm⁻¹": 647, "lowest_phonon_among_the_waves_that_double_the_cell_(negative_if_imaginary)_by_PBEsol_in_cm⁻¹": 85, "most_imaginary_phonon_(negative_or_0_if_there_is_none)_by_PBEsol_in_cm⁻¹": 0, "top_of_the_phonon_spectrum_by_PBEsol_in_cm⁻¹": 664, "mean_phonon_frequency_by_PBEsol_in_cm⁻¹": 346, "ratio_of_the_lowest_phonon_gap's_upper_edge_to_its_lower_(1_if_there_is_no_gap)_by_PBEsol": 1.02, "zero-point_energy_by_PBEsol_in_meV_per_atom": 64.3, "vibrational_entropy_at_298_K_by_PBEsol_in_J/(K·mol_of_atoms)": 18.5, "harmonic_heat_capacity_at_298_K_by_PBEsol_in_J/(K·mol_of_atoms)": 19.5}, "structure": {"cell": {"a": 5.08, "c": 13.897}, "sites": [["Co", "6c", 0, 0, 0.1432], ["Ti", "6c", 0, 0, 0.3546], ["O", "18f", 0.0183, 0.3719, 0.9208]], "relaxed_in": "r²SCAN+U (U = 2.3 eV on Co and 1.4 eV on Ti)", "starting_structure": "a measured one from the Crystallography Open Database"}, "notes_on_the_results": {"notes": ["Harmonic phonons with PBEsol, by frozen waves at 4 distinct wavevectors, interpolated by phonopy from a superlattice that is at least 9 Å across. The crystal was first relaxed again in that method, from 10.35 to 9.90 Å³ per atom. There it has lost its gap, so these are the phonons of another electronic state. Its largest moment there is 2.39 μB, where r²SCAN+U gave 2.59. The electrons are smeared by 0.15 eV, which weakens any anomaly that comes from the Fermi surface.", "Structure in PBEsol: {\"group\": \"R-3\", \"cell\": {\"a\": 4.98, \"c\": 13.822}, \"sites\": [[\"Co\", \"6c\", 0, 0, 0.1509], [\"Ti\", \"6c\", 0, 0, 0.3541], [\"O\", \"18f\", 0.0189, 0.363, 0.9198]]} Neighbours: Co has 6 O (3 at 2.02 and 3 at 2.09 Å) [CoO₆ octahedron, angles 79 to 98°]. Ti has 6 O (3 at 1.88 and 3 at 2.08 Å) [TiO₆ octahedron, uneven bonds, angles 80 to 102°]. O has 2 Ti at 1.88 and 2.08 Å and 2 Co at 2.02 and 2.09 Å. The shortest Co–Ti distance is 2.81 Å, Co–Co 2.91 Å and Ti–Ti 2.93 Å.", "Stability: no mode is imaginary at the wavevectors that were calculated, and the interpolation finds none between them, though it can miss a weak instability to a uniform strain.", "At Γ the optical modes are at 133 (×2), 178, 212, 233 (×2), 268 (×2), 272, 291 (×2), 331 (×2), 344, 368, 401 (×2), 433 (×2), 457, 467, 517 (×2), 590 (×2), 633 and 647 cm⁻¹. The whole spectrum's top is 664 cm⁻¹.", "On the zone's boundary, where a wave doubles the cell, the lowest mode at each point is 85 cm⁻¹ at q = (1/2, 0, 1/2), 94 cm⁻¹ at q = (0, 0, 3/2) and 99 cm⁻¹ at q = (0, 1/2, 1). The softest has 52% of its kinetic energy on Ti, 36% on Co and 13% on O, and moves the atoms mostly perpendicular to c. Ti moves furthest. Here q is in the reciprocal axes of the conventional cell.", "Branches, with each element's share of their kinetic energy: 22 from 0 to 442 cm⁻¹ (50% O, 27% Co, 23% Ti); 6 from 451 to 616 cm⁻¹ (84% O, 15% Ti); 2 from 622 to 664 cm⁻¹ (94% O). The widest gap between them spans 9 cm⁻¹. The lowest gap runs from 442 to 451 cm⁻¹, and the frequency of its upper edge is 1.02 times that of its lower edge.", "The mean frequency is 346 cm⁻¹. By element it is 185 for Co, 294 for Ti and 417 for O. At 298 K the root-mean-square displacement along one axis, averaged over all directions, is 0.078 Å for Co, 0.070 Å for Ti and 0.076 Å for O. On a superlattice under 10 Å across they may be off by 5% or more, since it has few of the long waves on which they rest.", "The zero-point energy is 64.3 meV per atom, and the vibrational free energy, with it, is 40 meV per atom at 298 K, −44 at 600 K and −211 at 1000 K. At 298 K the entropy is 18.5 and the heat capacity at constant volume 19.5 J/(K·mol of atoms), which is 78% of 3R. These leave out anharmonicity, thermal expansion, the electrons' part and the spins' part.", "Along (ζ, 0, 0), ζ = 0: 0 (×3), 133 (×2), 178, 212, 233 (×2), 268 (×2), 272, 291 (×2), 331 (×2), 344, 368, 401 (×2), 433 (×2), 457, 467, 517 (×2), 590 (×2), 633, 647; ζ = 3/4*: 103, 118, 131, 143, 167, 175, 183, 196, 226, 265, 274, 280, 292, 314, 326, 338, 350, 362, 390, 394, 423, 436, 463, 491, 538, 545, 576, 589, 633, 663; ζ = 3/2: 99, 111, 132, 149, 157, 182, 186, 197, 244, 257, 265, 281, 310, 320, 321, 328, 356, 364, 385, 402, 428, 434, 461, 479, 557, 563, 568, 600, 646, 647.", "Along (ζ, ζ, 0), ζ = 0: as above; ζ = 1/3*: 101, 124, 136, 146, 161, 173, 189, 217, 241, 262, 281, 287, 295, 306, 319, 334, 348, 359, 389, 396, 427, 431, 453, 459, 544, 561, 594, 614, 643, 653; ζ = 1/2: 99, 111, 132, 149, 157, 182, 186, 197, 244, 257, 265, 281, 310, 320, 321, 328, 356, 364, 385, 402, 428, 434, 461, 479, 557, 563, 568, 600, 646, 647.", "Along (0, 0, ζ), ζ = 0: as above; ζ = 3/4*: 65 (×2), 125, 131 (×2), 178, 200, 207 (×2), 279 (×2), 282, 295 (×2), 339, 343 (×2), 366, 386 (×2), 436 (×2), 460, 492, 529 (×2), 581 (×2), 624, 658; ζ = 3/2: 94 (×2), 143 (×2), 171 (×2), 172, 184, 223, 243, 289 (×2), 305 (×2), 348 (×2), 350, 360, 371 (×2), 438 (×2), 465, 521, 552 (×2), 560 (×2), 622, 661."]}, "run_times": {"this_calculation": ["PBEsol single point (20 atoms, 49 k-points, spin-polarised): 9 s on 4 vCPUs (AMD EPYC).", "PBEsol single point, 49 runs (spin-polarised): from 36 s (20 atoms, 500 k-points) to 41 min (40 atoms, 250 k-points) on 16 vCPUs, summing to 14 h.", "PBEsol relaxation (20 atoms, 242 k-points, spin-polarised, 9 steps): 4.1 min on 16 vCPUs (Intel Xeon).", "phonopy, phonon spectrum and thermal properties from given force constants (10 atoms): 2 s on 4 vCPUs (Intel Xeon).", "phonopy, phonon dispersion from given force constants (10 atoms): 1 s on 4 vCPUs (Intel Xeon).", "Together these used 219 vCPU-hours."]}}